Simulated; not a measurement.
{"material": "Pb(111) on TiO₂-ended BaTiO₃(001) (cubic perovskite structure)", "family": "metal films on oxides and halides", "design": {"metal": "Pb(111)", "substrate": "BaTiO3(001):TiO2"}, "interface": "Pb(111) on TiO₂-ended BaTiO₃(001) (cubic perovskite structure)", "metal_structure": "fcc", "model": "A clean film on a clean face, at 0 K. It is strained to a common cell with at least six of its atoms to a layer, and never to a smaller one or a multiple of that, even where the two lattices match, so it usually meets the face at many different sites. The work of adhesion is the work to part them, or twice the metal's surface energy if that is less. The contact angle follows from it by the Young–Dupré equation.", "method": "r²SCAN+rVV10 with PAW at 450 eV, in the DFT code. The learned potential PET-MAD searched for the face's reconstruction and the film's placing, and DFT relaxed the lowest that it found, with the ceramic's lower half held and the film's outer layers rigid. There is no dipole correction. Each material's crystal and surface energy, and an insulator's band edges, were calculated once beforehand, and aren't among this design's timed runs.", "check_against_measurements": {"summary": "The work of adhesion was compared with published wetting, mostly read at second hand (Harding 1970, Ogino 1973, Li 1992, Gladkikh 2015, and others). Nearly all is of liquid drops, whose works were divided by 0.78, the median ratio of the liquids' measured tensions to the calculated surface energies. On 46 pairs, changes were 0.73 J/m² off, against 0.84 for predicting none, but changes of substrate alone were no better than predicting none, and Fe, Co and Ni on silica came out about 1 J/m² too low. So the least change is supported only for a change of metal. A single contact angle, fitted to all pairs, does better, at 0.60. Pairs that reacted in the laboratory were left out, though some are allowed here, such as Ti on MgO. The angle was not scored, and the height and the barrier are unchecked. Three pairs that were found later, on Y₂O₃ and BaTiO₃, were missed by 0.4 to 0.6 J/m², and leave those figures nearly as they are. Only 16 of the listed crystals were compared, so the rest are unchecked, as are films of Sb, Bi and compounds.", "properties": {"work of adhesion": {"bar": "missed, with an error in a change of 0.73 J/m² where at most 0.45 was allowed, and 73% of signs right where 80% were needed", "least_change_taken_as_resolved": "0.8 J/m²"}}, "failed": {"a work of adhesion's change between two substrates": "an error in a change of 0.68 J/m², against a bar of 0.45 and 0.60 for predicting no change"}}, "warnings": ["A barrier below about 1 eV may be no barrier at all, since r²SCAN's Fermi level stops near its own conduction edge, which lies up to 0.8 eV below HSE06's.", "There is no Hubbard U, and no spin unless the metal is a magnet, so electrons that pass to the oxide's cations are poorly described."], "work_of_adhesion_J_per_m2": 0.63, "work_to_part_J_per_m2": 0.63, "work_to_part_before_sides_relax_J_per_m2": 0.8, "work_to_part_by_PET_MAD_J_per_m2": 0.37, "given_back_as_sides_relax_J_per_m2": {"film": 0.08, "ceramic": 0.1}, "contact_angle_degrees": 70, "metal_surface_energy_J_per_m2": 0.47, "ceramic_surface_energy_mean_of_both_faces_J_per_m2": 1.28, "first_layer_above_highest_ceramic_atom_angstrom": 2.73, "first_layer_to_nearest_ceramic_atom": {"Pb–Ba": {"least_angstrom": 4.39, "mean_angstrom": 5.07, "film_atoms": 12, "film_atoms_near_the_least": 2, "near_means_within_angstrom": 0.35}, "Pb–O": {"least_angstrom": 2.46, "mean_angstrom": 3.02, "film_atoms": 12, "film_atoms_near_the_least": 3, "near_means_within_angstrom": 0.35}, "Pb–Ti": {"least_angstrom": 3.22, "mean_angstrom": 3.4, "film_atoms": 12, "film_atoms_near_the_least": 10, "near_means_within_angstrom": 0.35}}, "in_the_top_angstrom_of_a_cell_of_the_bare_face": "2 O and 1 Ti", "area_angstrom2": 126.9, "film_principal_strains": [0.0451, -0.048], "angle_as_laid_between_film_shortest_in_plane_bond_and_face_shortest_repeat_degrees": 5.7, "k_mesh": [3, 2, 1], "electron_barrier_with_HSE06_edges_eV": 0.02, "ceramic_HSE06_gap_on_its_mesh_eV": 3.25, "barrier_range_over_the_middle_atoms_eV": 0.45, "barrier_definition": "The bulk's HSE06 conduction edge, lined up on the electrostatic potential at the slab's middle atoms, less the slab's r²SCAN+rVV10 Fermi level. The range is the span of those atoms' line-ups. That span is between single sites of a thin, relaxed slab, and isn't the mean's error. In 173 test designs the innermost atoms alone moved the mean by at most about 0.25 eV.", "bulk_HSE06_and_r2SCAN_edges_seconds_on_16_CPUs": 14, "structure_relaxed_by_PET_MAD": {"cell_angstrom": [[3.982, 7.965, 0.0], [-11.947, 7.965, 0.0], [0.0, 0.0, 32.667]], "elements": ["Ba", "Ba", "Ba", "Ba", "Ba", "Ba", "Ba", "Ba", "O", "O", "O", "O", "O", "O", "O", "O", "Ti", "Ti", "Ti", "Ti", "Ti", "Ti", "Ti", "Ti", "O", "O", "O", "O", "O", "O", "O", "O", "O", "O", "O", "O", "O", "O", "O", "O", "Ba", "Ba", "Ba", "Ba", "Ba", "Ba", "Ba", "Ba", "O", "O", "O", "O", "O", "O", "O", "O", "Ti", "Ti", "Ti", "Ti", "Ti", "Ti", "Ti", "Ti", "O", "O", "O", "O", "O", "O", "O", "O", "O", "O", "O", "O", "O", "O", "O", "O", "Ba", "Ba", "Ba", "Ba", "Ba", "Ba", "Ba", "Ba", "O", "O", "O", "O", "O", "O", "O", "O", "Ti", "Ti", "Ti", "Ti", "Ti", "Ti", "Ti", "Ti", "O", "O", "O", "O", "O", "O", "O", "O", "O", "O", "O", "O", "O", "O", "O", "O", "Pb", "Pb", "Pb", "Pb", "Pb", "Pb", "Pb", "Pb", "Pb", "Pb", "Pb", "Pb", "Pb", "Pb", "Pb", "Pb", "Pb", "Pb", "Pb", "Pb", "Pb", "Pb", "Pb", "Pb", "Pb", "Pb", "Pb", "Pb", "Pb", "Pb", "Pb", "Pb", "Pb", "Pb", "Pb", "Pb", "Pb", "Pb", "Pb", "Pb", "Pb", "Pb", "Pb", "Pb", "Pb", "Pb", "Pb", "Pb"], "positions_angstrom": [[-7.959, 7.972, 5.522], [-7.959, 11.954, 5.522], [-3.976, 3.989, 5.522], [-3.976, 7.972, 5.522], [-3.976, 11.954, 5.522], [-11.941, 7.972, 5.522], [0.006, 3.989, 5.522], [0.006, 7.972, 5.522], [-5.978, 9.952, 5.5], [-5.978, 13.934, 5.5], [-1.995, 5.97, 5.5], [-1.995, 9.952, 5.5], [-5.978, 5.97, 5.5], [-9.96, 9.952, 5.5], [1.987, 5.97, 5.5], [-1.995, 1.987, 5.5], [-5.96, 9.97, 7.386], [-5.96, 13.953, 7.386], [-1.978, 5.988, 7.386], [-1.978, 9.97, 7.386], [-5.96, 5.988, 7.386], [-9.943, 9.97, 7.386], [2.004, 5.988, 7.386], [-1.978, 2.006, 7.386], [-7.972, 9.952, 7.413], [-7.972, 13.934, 7.413], [-3.99, 5.969, 7.413], [-3.99, 9.952, 7.413], [-7.972, 5.969, 7.413], [-0.008, 1.987, 7.413], [-0.008, 5.969, 7.413], [-0.008, 9.952, 7.413], [-5.978, 7.957, 7.413], [-5.978, 11.939, 7.413], [-1.995, 3.974, 7.413], [-1.995, 7.957, 7.413], [-1.995, 11.939, 7.413], [-9.96, 7.957, 7.413], [1.987, 3.974, 7.413], [1.987, 7.957, 7.413], [-7.965, 7.965, 9.457], [-7.965, 11.947, 9.457], [-3.982, 3.982, 9.457], [-3.982, 7.965, 9.457], [-3.982, 11.947, 9.457], [0.0, 0.0, 9.457], [0.0, 3.982, 9.457], [0.0, 7.965, 9.457], [-5.974, 9.956, 9.457], [-5.974, 13.938, 9.457], [-1.991, 5.974, 9.457], [-1.991, 9.956, 9.457], [-5.974, 5.974, 9.457], [-9.956, 9.956, 9.457], [1.991, 5.974, 9.457], [-1.991, 1.991, 9.457], [-5.924, 9.896, 11.37], [-5.923, 13.879, 11.385], [-1.938, 5.907, 11.386], [-1.94, 9.893, 11.378], [-5.925, 5.907, 11.369], [-9.899, 9.902, 11.386], [2.049, 5.926, 11.382], [-1.939, 1.937, 11.38], [-8.004, 9.988, 11.454], [-8.011, 13.974, 11.455], [-4.036, 5.998, 11.464], [-4.032, 9.982, 11.46], [-8.009, 6.001, 11.458], [-0.054, 2.026, 11.466], [-0.053, 6.007, 11.469], [-0.056, 9.988, 11.473], [-5.999, 8.017, 11.459], [-5.996, 12.0, 11.46], [-2.024, 4.032, 11.467], [-2.018, 8.019, 11.471], [-6.001, 4.034, 11.465], [-9.98, 8.025, 11.458], [1.968, 4.046, 11.46], [1.961, 8.026, 11.463], [-7.973, 7.955, 13.479], [-7.945, 11.944, 13.488], [-3.996, 3.953, 13.547], [-3.985, 7.936, 13.467], [-3.982, 11.94, 13.494], [-7.94, 15.931, 13.501], [0.041, 3.983, 13.487], [0.03, 7.968, 13.53], [-5.985, 9.975, 13.503], [-5.997, 13.974, 13.482], [-2.035, 5.978, 13.496], [-2.039, 9.987, 13.514], [-6.002, 5.995, 13.504], [-9.958, 10.004, 13.479], [1.973, 6.032, 13.498], [-2.039, 2.019, 13.523], [-5.951, 9.886, 15.346], [-5.921, 13.864, 15.356], [-1.899, 5.9, 15.343], [-2.04, 9.808, 15.358], [-5.938, 5.99, 15.344], [-9.85, 9.89, 15.353], [2.098, 5.906, 15.358], [-1.848, 1.991, 15.371], [-8.0, 10.028, 15.487], [-8.028, 14.016, 15.485], [-4.107, 6.003, 15.565], [-4.069, 10.008, 15.561], [-8.073, 6.07, 15.527], [-0.055, 2.078, 15.467], [-0.099, 6.032, 15.488], [-0.212, 10.041, 15.636], [-6.039, 8.04, 15.506], [-5.997, 12.041, 15.486], [-2.049, 4.044, 15.53], [-2.092, 7.997, 15.471], [-6.166, 4.134, 15.618], [-9.996, 8.098, 15.475], [1.962, 4.098, 15.505], [1.95, 8.099, 15.62], [-6.46, 14.065, 18.62], [-2.807, 18.736, 18.542], [-3.072, 15.429, 18.388], [-9.443, 16.027, 18.199], [-5.732, 20.649, 18.556], [-6.132, 17.345, 18.641], [-12.213, 18.155, 18.14], [-8.662, 22.796, 18.514], [-9.036, 19.428, 18.422], [-15.341, 20.047, 17.71], [-11.685, 24.752, 18.499], [-12.01, 21.501, 18.234], [-5.008, 15.566, 21.292], [-5.311, 12.243, 21.233], [-1.707, 16.892, 21.262], [-8.078, 17.649, 21.28], [-8.35, 14.296, 21.311], [-4.672, 18.91, 21.35], [-11.008, 19.648, 21.228], [-11.328, 16.342, 21.306], [-7.69, 20.985, 21.313], [-14.008, 21.555, 21.13], [-14.29, 18.284, 21.221], [-10.68, 22.949, 21.282], [-3.433, 17.158, 24.307], [-3.764, 13.839, 24.307], [-4.096, 10.521, 24.307], [-6.419, 19.149, 24.307], [-6.751, 15.83, 24.307], [-7.083, 12.512, 24.307], [-9.406, 21.14, 24.307], [-9.738, 17.822, 24.307], [-10.07, 14.503, 24.307], [-12.393, 23.132, 24.307], [-12.725, 19.813, 24.307], [-13.057, 16.494, 24.307], [-5.866, 14.061, 27.167], [-2.216, 18.707, 27.167], [-2.548, 15.388, 27.167], [-8.853, 16.052, 27.167], [-5.203, 20.698, 27.167], [-5.534, 17.379, 27.167], [-11.84, 18.043, 27.167], [-8.189, 22.689, 27.167], [-8.521, 19.37, 27.167], [-14.827, 20.034, 27.167], [-11.176, 24.68, 27.167], [-11.508, 21.362, 27.167]]}, "structure_relaxed_by_DFT": {"cell_angstrom": [[3.982, 7.965, 0.0], [-11.947, 7.965, 0.0], [0.0, 0.0, 32.667]], "elements": ["Ba", "Ba", "Ba", "Ba", "Ba", "Ba", "Ba", "Ba", "O", "O", "O", "O", "O", "O", "O", "O", "Ti", "Ti", "Ti", "Ti", "Ti", "Ti", "Ti", "Ti", "O", "O", "O", "O", "O", "O", "O", "O", "O", "O", "O", "O", "O", "O", "O", "O", "Ba", "Ba", "Ba", "Ba", "Ba", "Ba", "Ba", "Ba", "O", "O", "O", "O", "O", "O", "O", "O", "Ti", "Ti", "Ti", "Ti", "Ti", "Ti", "Ti", "Ti", "O", "O", "O", "O", "O", "O", "O", "O", "O", "O", "O", "O", "O", "O", "O", "O", "Ba", "Ba", "Ba", "Ba", "Ba", "Ba", "Ba", "Ba", "O", "O", "O", "O", "O", "O", "O", "O", "Ti", "Ti", "Ti", "Ti", "Ti", "Ti", "Ti", "Ti", "O", "O", "O", "O", "O", "O", "O", "O", "O", "O", "O", "O", "O", "O", "O", "O", "Pb", "Pb", "Pb", "Pb", "Pb", "Pb", "Pb", "Pb", "Pb", "Pb", "Pb", "Pb", "Pb", "Pb", "Pb", "Pb", "Pb", "Pb", "Pb", "Pb", "Pb", "Pb", "Pb", "Pb", "Pb", "Pb", "Pb", "Pb", "Pb", "Pb", "Pb", "Pb", "Pb", "Pb", "Pb", "Pb", "Pb", "Pb", "Pb", "Pb", "Pb", "Pb", "Pb", "Pb", "Pb", "Pb", "Pb", "Pb"], "positions_angstrom": [[-7.959, 7.972, 5.522], [-7.959, 11.954, 5.522], [-3.976, 3.989, 5.522], [-3.976, 7.972, 5.522], [-3.976, 11.954, 5.522], [-11.941, 7.972, 5.522], [0.006, 3.989, 5.522], [0.006, 7.972, 5.522], [-5.978, 9.952, 5.5], [-5.978, 13.934, 5.5], [-1.995, 5.97, 5.5], [-1.995, 9.952, 5.5], [-5.978, 5.97, 5.5], [-9.96, 9.952, 5.5], [1.987, 5.97, 5.5], [-1.995, 1.987, 5.5], [-5.96, 9.97, 7.386], [-5.96, 13.953, 7.386], [-1.978, 5.988, 7.386], [-1.978, 9.97, 7.386], [-5.96, 5.988, 7.386], [-9.943, 9.97, 7.386], [2.004, 5.988, 7.386], [-1.978, 2.006, 7.386], [-7.972, 9.952, 7.413], [-7.972, 13.934, 7.413], [-3.99, 5.969, 7.413], [-3.99, 9.952, 7.413], [-7.972, 5.969, 7.413], [-0.008, 1.987, 7.413], [-0.008, 5.969, 7.413], [-0.008, 9.952, 7.413], [-5.978, 7.957, 7.413], [-5.978, 11.939, 7.413], [-1.995, 3.974, 7.413], [-1.995, 7.957, 7.413], [-1.995, 11.939, 7.413], [-9.96, 7.957, 7.413], [1.987, 3.974, 7.413], [1.987, 7.957, 7.413], [-7.965, 7.965, 9.457], [-7.965, 11.947, 9.457], [-3.982, 3.982, 9.457], [-3.982, 7.965, 9.457], [-3.982, 11.947, 9.457], [0.0, 0.0, 9.457], [0.0, 3.982, 9.457], [0.0, 7.965, 9.457], [-5.974, 9.956, 9.457], [-5.974, 13.938, 9.457], [-1.991, 5.974, 9.457], [-1.991, 9.956, 9.457], [-5.974, 5.974, 9.457], [-9.956, 9.956, 9.457], [1.991, 5.974, 9.457], [-1.991, 1.991, 9.457], [-5.924, 9.906, 11.38], [-5.922, 13.886, 11.395], [-1.938, 5.918, 11.386], [-1.939, 9.905, 11.38], [-5.925, 5.921, 11.372], [-9.902, 9.903, 11.393], [2.047, 5.926, 11.387], [-1.941, 1.941, 11.382], [-8.003, 9.979, 11.446], [-8.01, 13.966, 11.448], [-4.028, 5.995, 11.451], [-4.023, 9.977, 11.449], [-8.003, 5.994, 11.446], [-0.05, 2.018, 11.454], [-0.049, 6.0, 11.454], [-0.047, 9.982, 11.456], [-5.995, 8.004, 11.448], [-5.994, 11.986, 11.448], [-2.02, 4.025, 11.458], [-2.013, 8.011, 11.46], [-5.996, 4.025, 11.45], [-9.978, 8.012, 11.447], [1.968, 4.035, 11.449], [1.963, 8.015, 11.451], [-7.965, 7.953, 13.483], [-7.946, 11.938, 13.491], [-3.991, 3.964, 13.52], [-3.976, 7.95, 13.47], [-3.974, 11.942, 13.491], [-7.947, 15.924, 13.504], [0.031, 3.979, 13.487], [0.025, 7.962, 13.52], [-5.99, 9.972, 13.47], [-5.999, 13.968, 13.452], [-2.025, 5.989, 13.477], [-2.022, 9.993, 13.49], [-5.998, 5.99, 13.481], [-9.977, 9.996, 13.457], [1.957, 6.024, 13.478], [-2.038, 2.01, 13.495], [-5.923, 9.897, 15.329], [-5.904, 13.859, 15.34], [-1.914, 5.906, 15.332], [-1.988, 9.841, 15.342], [-5.919, 5.985, 15.329], [-9.855, 9.879, 15.339], [2.085, 5.894, 15.344], [-1.884, 1.995, 15.349], [-8.023, 10.009, 15.436], [-8.041, 13.997, 15.443], [-4.086, 6.004, 15.489], [-4.069, 9.993, 15.483], [-8.06, 6.042, 15.464], [-0.079, 2.067, 15.456], [-0.101, 6.031, 15.478], [-0.144, 10.02, 15.552], [-6.031, 8.029, 15.467], [-6.004, 12.022, 15.435], [-2.049, 4.047, 15.472], [-2.071, 8.019, 15.448], [-6.124, 4.098, 15.574], [-10.002, 8.068, 15.435], [1.951, 4.079, 15.471], [1.959, 8.074, 15.582], [-6.377, 14.042, 18.517], [-2.691, 18.684, 18.434], [-2.977, 15.36, 18.328], [-9.31, 15.991, 18.028], [-5.614, 20.641, 18.47], [-6.02, 17.339, 18.578], [-12.139, 18.09, 18.162], [-8.502, 22.694, 18.37], [-8.888, 19.358, 18.359], [-15.132, 20.007, 17.805], [-11.603, 24.716, 18.382], [-11.896, 21.436, 18.278], [-4.886, 15.504, 21.173], [-5.231, 12.239, 21.114], [-1.623, 16.899, 21.163], [-7.98, 17.647, 21.194], [-8.24, 14.253, 21.192], [-4.553, 18.828, 21.241], [-10.886, 19.594, 21.145], [-11.223, 16.313, 21.198], [-7.583, 21.001, 21.226], [-13.883, 21.523, 21.136], [-14.215, 18.221, 21.168], [-10.545, 22.894, 21.189], [-3.541, 17.183, 24.125], [-3.873, 13.864, 24.125], [-4.205, 10.545, 24.125], [-6.528, 19.174, 24.125], [-6.86, 15.855, 24.125], [-7.192, 12.537, 24.125], [-9.515, 21.165, 24.125], [-9.846, 17.846, 24.125], [-10.178, 14.528, 24.125], [-12.501, 23.156, 24.125], [-12.833, 19.838, 24.125], [-13.165, 16.519, 24.125], [-5.975, 14.085, 26.985], [-2.324, 18.732, 26.985], [-2.656, 15.413, 26.985], [-8.962, 16.077, 26.985], [-5.311, 20.723, 26.985], [-5.643, 17.404, 26.985], [-11.948, 18.068, 26.985], [-8.298, 22.714, 26.985], [-8.63, 19.395, 26.985], [-14.935, 20.059, 26.985], [-11.285, 24.705, 26.985], [-11.616, 21.386, 26.985]]}, "run_times": ["search of a film's placings with PET-MAD (168 atoms): 190 s on 16 vCPUs (AMD EPYC).", "r²SCAN+rVV10 relaxation of a slab, 5 runs (48 to 168 atoms): 101 to 2,877 s each on 16 vCPUs (AMD EPYC, Intel Xeon).", "r²SCAN+rVV10 levels of a slab (168 atoms): 172 s on 16 vCPUs (AMD EPYC)."]}